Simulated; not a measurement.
{"formula": "Na2PtH4", "space_group": "I4/mmm", "property": "orbital make-up of the electronic states", "method": {"name": "r²SCAN, with Löwdin's projections of the states", "program": "our DFT code", "known_error": "In our tests on 61 crystals, our DFT code and VASP agreed within 0.05 eV on a centre and 1 point on a share nine times in ten, but another choice of orbitals often changes a share by 10 to 60% of itself, and typically moves a centre by 0.1 eV, or by 0.3 for an early metal's d and 0.7 for a metal's p."}, "notes": ["Our DFT code projects the states on free atoms' orbitals, made orthogonal by Löwdin's method, and our own script averages over energy, so counts and shares are approximate.", "A shell's centre is the mean energy of the middle 80% of its filled states, over all its element's atoms, and its marks are the means around their 10% and 90% points. Its count includes its share of the bonds, so a formally empty shell has one too.", "Energies are from the valence-band top, and states are counted down to −12 eV. A shell may have gaps between its marks, so its centre is a mean and needn't be a level. Weight in a distant band can pull a mark far out, and the centre too.", "The shares of the highest filled and the lowest empty state are means over any states that are degenerate with them. Those within 0.3 eV can differ, since a flatter band nearby can outweigh that state.", "These states are calculated without spin–orbit coupling, which would split Pt 5d.", "The remaining notes are on the crystal's structure and ground state.", "The gap in r²SCAN is typically 20 to 30% too narrow, by our tests.", "With spin–orbit coupling a gap in r²SCAN is usually too narrow, so it needn't be nearer the real one than the gap without."], "caution": "Some of these results are doubtful; see the notes after them.", "structure": {"cell": {"a": 5.209, "c": 6.627}, "sites": [["Na", "4d", 0, 0.5, 0.25], ["Pt", "2a", 0, 0, 0], ["H", "8h", 0.2231, 0.2231, 0]], "relaxed_in": "r²SCAN", "starting_structure": "a measured one, of the deuterated compound, from the Crystallography Open Database"}, "values": {"filled_shells": {"Pt 5d": {"electrons_per_atom": 9.1, "centre_eV": -1.19, "lower_mark_eV": -4.6, "upper_mark_eV": -0.2}, "H 1s": {"electrons_per_atom": 1.3, "centre_eV": -2.37, "lower_mark_eV": -5.3, "upper_mark_eV": -0.6}}, "shares_within_0.3_eV_of_the_valence_band_top_percent": {"Pt 5d": 75, "H 1s": 8, "the rest": 18}, "shares_within_0.3_eV_of_the_conduction_band_bottom_percent": {"Pt 5d": 1, "the rest": 99}, "shares_of_the_highest_filled_state_percent": {"Pt 5d": 72, "H 1s": 8, "the rest": 20}, "shares_of_the_lowest_empty_state_percent": {"the rest": 100}}, "ground_state": {"method": "r²SCAN", "program": "our DFT code", "energy_above_hull_meV_per_atom": 0, "magnetic_order": "none"}, "notes_on_the_results": {"notes": ["The rest of the states lies in shells that aren't named, such as most elements' outer s, or in no orbital, as between the atoms. At the conduction-band bottom it is so large that the named shells are a poor description. Most metals' empty p shells aren't projected on, so their neighbours' counts and shares take in part of that weight."]}, "run_times": {"this_property": ["Our DFT code, r²SCAN single point with density of states (7 atoms, 7×7×7 k-mesh, 15×15×15 k-mesh for the density of states): 4 s on 16 vCPUs (AMD EPYC)."]}}